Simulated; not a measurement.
{"formula": "SnO", "space_group": "P4/nmm", "property": "point defect", "of": {"defect": "Li on Sn's site"}, "method": {"name": "r²SCAN+rVV10 supercell at one k-point, searched from several starting structures in PBEsol, corrected for its size, and set against HSE06's band edges, with the energies of the states that are stable or nearly so from a larger supercell of 100 atoms", "program": "VASP 6.6.1, with our DFT code for the band edges and the permittivity, and pydefect 0.10.1 for the correction", "known_error": "Twenty-four acceptors' levels were 0.26 eV from measured ones on average, and mostly too deep; formation energies were 0.5 eV off for Schottky and Frenkel pairs, nearly all in halides, and a like calculation of neutral oxygen vacancies was 0.8 eV off; those tests had no larger supercell and no host whose gap r²SCAN closes."}, "notes": ["Charges from +1 to −1 were calculated, in a supercell of 48 atoms whose images lie 9.7 Å apart. There, at one mean-value k-point, away from Γ, VASP relaxed eight defect structures with PBEsol, and then, with r²SCAN+rVV10, the best at each charge that the defect held. A relaxation stops, often at its first step in the second functional, once it is predicted to gain under 4 meV more in the first or 8 meV in the second, and that gain is counted. One that runs out of steps may have up to 50 meV left. The size correction (after Kumagai and Oba) uses a static permittivity of 12 to 22 by axis, from our DFT code's perturbation theory with r²SCAN. That functional gives this crystal next to no gap, so the permittivity is a rough one, from a coarse k-mesh that avoids the points of high symmetry.", "O₂ is taken as no richer than at 1000 K and 1 bar, and all else is at 0 K.", "The values leave out spin–orbit coupling."], "caution": "Some of these results are doubtful; see the notes after them.", "values": {"host_band_gap_eV": 0.27, "stable_charges": [0, -1], "transition_levels": [{"charges": "0/-1", "above_valence_band_eV": 0.11, "below_conduction_band_eV": 0.16, "kind": "shallow acceptor"}], "formation_energy_with_fermi_level_at_valence_band_top_eV": {"0": 0.48, "-1": 0.59}, "formation_energy_with_fermi_level_in_mid_gap_eV": 0.45, "growth_for_these_energies": {"favours_the_defect": "most", "chemical_potentials_from_elements_at_0_K_eV": {"Li": -1.95, "Sn": 0.0}, "in_equilibrium_with": ["the phases into which the crystal would decompose, in its place", "solid Li₂SnO₃"]}}, "structure": {"origin_choice": 2, "cell": {"a": 3.794, "c": 4.767}, "sites": [["Sn", "2c", 0.25, 0.25, 0.2403], ["O", "2a", 0.75, 0.25, 0]], "relaxed_in": "r²SCAN+rVV10", "starting_structure": "a measured one from the Crystallography Open Database"}, "ground_state": {"method": "r²SCAN+rVV10", "program": "our DFT code", "energy_above_hull_meV_per_atom": 39, "magnetic_order": "none"}, "notes_on_the_results": {"notes": ["Aligned by the mean electrostatic potential, HSE06's valence-band top lies 0.16 eV below r²SCAN+rVV10's, and its conduction-band bottom 0.09 eV above r²SCAN+rVV10's, whose gap is 0.02 eV with the supercell's settings. Since its bands meet or nearly do, r²SCAN+rVV10's edges needn't be the same states as HSE06's, so whatever rests on them is rough. Unless it is said below, a deep level stays put while those edges move, so its depth changes by that edge's shift.", "With r²SCAN+rVV10, VASP also relaxed the states that are stable or nearly so in a larger supercell, of 100 atoms whose images lie 12.3 Å apart, and corrected them likewise. That changed their energies by +0.04 eV at −1. The results include those changes, while the structures and any other state's energy are the first cell's. Counting from the valence-band top, the first cell alone gave (0/−1) shallow, about 0.11 eV from the valence-band top by a hydrogen-like model.", "The level (0/−1) is shallow: no deeper state of its hole was found by a search that began in PBEsol, and a hydrogen-like model with a calculated band mass of 2.6 free-electron masses binds it by roughly 0.11 eV.", "At a charge of −1, it has 4 O at 2.02 Å, where Sn had 4 O at 2.22 Å, and lies 0.7 Å off the site.", "These energies put the crystal 39 meV per atom above its competing phases of other formulas, so it is taken as level with them, which narrows the chemical potentials' range or fixes them.", "With the Fermi level at the valence-band top, the formation energy is 4.70 eV at a charge of +1. By these runs that charge is never stable, and in a larger cell the defect may not keep it.", "With so narrow a gap in r²SCAN the bands are far from parabolic, so the band mass is rough, and so is a shallow level's depth. Only the nearest neighbours are listed, so longer bonds may be left out.", "The remaining notes are on the crystal's structure and ground state.", "Only estimates put some other structures of this formula higher, so one may still be lower. They rest partly on a stored DFT result in our DFT code's r²SCAN+rVV10, and partly on structures that a learned potential relaxed, and DFT didn't.", "The ground state's bands, in r²SCAN+rVV10, touch or overlap only slightly, and that functional can close a real gap."]}, "run_times": {"this_property": ["Our DFT code, r²SCAN single point, 2 runs (4 atoms): 3 s (150 k-points) and 3 s (588 k-points) on 4 vCPUs (AMD EPYC).", "Our DFT code, r²SCAN single point with band energies, 3 runs (4 atoms): from 3 s (320 k-points, bands at 12 k-points) to 4 s (320 k-points, bands at 175 k-points) on 4 vCPUs (AMD EPYC), summing to 10 s.", "Our DFT code, r²SCAN single point with band energies (4 atoms, 320 k-points, bands at 899 k-points): 4 s on 16 vCPUs (AMD EPYC).", "Our DFT code, HSE06 single point with band energies (4 atoms, 216 k-points, bands at 1 k-point): 10 s on 16 vCPUs (AMD EPYC).", "Our DFT code, r²SCAN DFPT permittivity and Born charges with their ground state (4 atoms, 108 k-points): 29 s on 4 vCPUs (AMD EPYC).", "Our DFT code, r²SCAN DFPT Γ-point phonons with their ground state (4 atoms, 108 k-points): 23 s on 4 vCPUs (AMD EPYC).", "pydefect, finite-size charge corrections, 8 runs: 2 to 3 s each on 4 vCPUs, summing to 20 s.", "Its runs, timed or not, include those on the perfect crystal, and any on an element, but not those behind its hull of competing phases."]}}